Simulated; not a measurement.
{"series": "Core levels after a step on bare TiN(100): WF₆ loses one F after another, the first as it arrives from the gas", "what_changes": "the number of ligands already lost", "about": "These values are gathered from the members' own records, and the series may have further members that aren't given here. A pair of members is compared in the methods that have both. The methods disagree on it if two put it in opposite orders, each by more than any stated margin, and it's otherwise too close to tell if one is within that margin. Signs are counted likewise. A percentage is null where the mean size is within the margin. Agreement between methods doesn't show that they're right.", "quantities": [{"quantity": "W 4f7/2 binding energy from the Fermi level, in eV", "methods_and_checks": ["Plane-wave PAW DFT in VASP 6.6.1, as the difference of total energies with and without a core hole, corrected on a surface for the hole's periodic images. Each functional takes the same structure, which r²SCAN+rVV10 in our DFT code relaxed, mostly from a learned potential's proposal. Each element's binding energies are tied to one measured line, so the functionals' agreement on their size shows little, and it's their changes between members that test them. The runs have a frozen core, and on our test molecules r²SCAN's 2p shifts of Al, Si, P and S were on average 6 to 7% larger than all-electron PySCF's, by up to 0.6 eV, and some metals' were off by as large a share or more. A small shift whose initial- and final-state parts nearly cancel can be off by a larger one. A member with unlike atoms of an element gives the sort that its note names. Unless the quantity names an element, that atom can be of another element from one member to the next, as the one that binds comes first. Outside metals each face has its own zero, its vacuum level, so a change of binding energy between faces includes that of their potentials, and spectra wouldn't show it as it stands. Members can differ in their site and coverage, and their own records have the known errors."], "members": [{"member": "0", "note": "4f7/2 of W in F5W, bonded to 5 F, and to N of the surface; its own record has a doubt; its sort is unchecked against measurements", "r²SCAN": 32.85, "RPBE": 32.87, "PBEsol": 32.86}, {"member": "1", "note": "4f7/2 of W in F4W, bonded to 4 F, and to N and 2 Ti of the surface; its sort is unchecked against measurements", "r²SCAN": 32.19, "RPBE": 32.23, "PBEsol": 32.26}], "agreement": {"margin": 0.1, "all methods": {"on_each_member's_sign": {"agree": 2, "disagree": 0}, "on_each_pair's_order": {"agree": 1, "disagree": 0}}, "RPBE against r²SCAN": {"on_each_member's_sign": {"agree": 2, "disagree": 0}, "on_each_pair's_order": {"agree": 1, "disagree": 0}, "mean_difference": 0.03, "mean_absolute_difference_as_percent_of_the_mean_size": 0.1, "mean_absolute_difference_in_changes_between_members_as_percent_of_their_mean_size": 3.0}, "PBEsol against r²SCAN": {"on_each_member's_sign": {"agree": 2, "disagree": 0}, "on_each_pair's_order": {"agree": 1, "disagree": 0}, "mean_difference": 0.04, "mean_absolute_difference_as_percent_of_the_mean_size": 0.1, "mean_absolute_difference_in_changes_between_members_as_percent_of_their_mean_size": 9.1}}}, {"quantity": "F 1s binding energy from the Fermi level, in eV", "methods_and_checks": ["Plane-wave PAW DFT in VASP 6.6.1, as the difference of total energies with and without a core hole, corrected on a surface for the hole's periodic images. Each functional takes the same structure, which r²SCAN+rVV10 in our DFT code relaxed, mostly from a learned potential's proposal. Each element's binding energies are tied to one measured line, so the functionals' agreement on their size shows little, and it's their changes between members that test them. The runs have a frozen core, and on our test molecules r²SCAN's 2p shifts of Al, Si, P and S were on average 6 to 7% larger than all-electron PySCF's, by up to 0.6 eV, and some metals' were off by as large a share or more. A small shift whose initial- and final-state parts nearly cancel can be off by a larger one. A member with unlike atoms of an element gives the sort that its note names. Unless the quantity names an element, that atom can be of another element from one member to the next, as the one that binds comes first. Outside metals each face has its own zero, its vacuum level, so a change of binding energy between faces includes that of their potentials, and spectra wouldn't show it as it stands. Members can differ in their site and coverage, and their own records have the known errors."], "members": [{"member": "0", "note": "1s of F, bonded to Ti of the surface; its own record has a doubt; its sort is unchecked against measurements", "r²SCAN": 683.91, "RPBE": 683.86, "PBEsol": 683.89}, {"member": "1", "note": "1s of F in F4W, bonded to W, and to Ti of the surface; its sort is unchecked against measurements", "r²SCAN": 685.16, "RPBE": 685.08, "PBEsol": 685.17}], "agreement": {"margin": 0.1, "all methods": {"on_each_member's_sign": {"agree": 2, "disagree": 0}, "on_each_pair's_order": {"agree": 1, "disagree": 0}}, "RPBE against r²SCAN": {"on_each_member's_sign": {"agree": 2, "disagree": 0}, "on_each_pair's_order": {"agree": 1, "disagree": 0}, "mean_difference": -0.065, "mean_absolute_difference_as_percent_of_the_mean_size": 0.0, "mean_absolute_difference_in_changes_between_members_as_percent_of_their_mean_size": 2.4}, "PBEsol against r²SCAN": {"on_each_member's_sign": {"agree": 2, "disagree": 0}, "on_each_pair's_order": {"agree": 1, "disagree": 0}, "mean_difference": -0.005, "mean_absolute_difference_as_percent_of_the_mean_size": 0.0, "mean_absolute_difference_in_changes_between_members_as_percent_of_their_mean_size": 2.4}}}]}